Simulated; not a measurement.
{"formula": "Mg3InSn2", "space_group": "C2/c", "property": "plasma frequency and Fermi velocity", "method": {"name": "r²SCAN", "program": "The DFT code and BoltzTraP2 26.3.1", "known_error": "In our tests on 28 metals, its plasma frequencies missed the measured ones by 13% in the median and were mostly too high, most of all in the magnets Fe and FeSn, at 1.7 and 2.6 times the measured."}, "notes": ["BoltzTraP2 interpolated the bands from 1614 irreducible k-points. The sums over the Fermi surface are at 300 K, without spin–orbit coupling. The plasma frequency is Drude's, unscreened. All electrons are taken to have one mean free path λ, which isn't calculated. Correlations that make electrons heavier are left out.", "The remaining notes are on the crystal's structure and ground state.", "r²SCAN puts grey tin, the reference for Sn, about 0.1 eV per atom too far below white tin, the metal (against the real difference in Mehl et al., arXiv:2010.07168). So a metal's formation energy can be about 0.1 eV too high for each Sn atom, as our fit to measured intermetallics also finds, with a wide scatter. That changes its energy above the hull only where elemental Sn is a competing phase."], "caution": "The crystal's structure or ground state is in some doubt; see the notes after the results.", "structure": {"cell": {"a": 14.303, "b": 6.071, "c": 6.877, "beta": 103.78}, "sites": [["Mg", "4e", 0, 0.2317, 0.25], ["Mg", "8f", 0.1697, 0.5021, 0.084], ["In", "4e", 0, 0.7179, 0.25], ["Sn", "8f", 0.152, -0.0022, 0.5786]], "relaxed_in": "r²SCAN", "starting_structure": "a calculated one from the Alexandria database"}, "values": {"plasma_frequency_eV": 5.12, "rms_fermi_velocity_1e5_m_per_s": 8.9, "resistivity_times_mean_free_path_1e-16_ohm_m2": 18.0, "lowest_plasma_frequency_eV": 4.02, "highest_plasma_frequency_eV": 6.43, "resistivity_times_mean_free_path_along_best_axis_1e-16_ohm_m2": 12.7, "resistivity_times_mean_free_path_along_worst_axis_1e-16_ohm_m2": 25.8}, "ground_state": {"method": "r²SCAN", "program": "dft", "energy_above_hull_meV_per_atom": 125, "magnetic_order": "none"}, "notes_on_the_results": {"notes": ["The plasma frequency is 6.43 eV at 3° from c, 4.58 at 3° from the normal to the bc plane and 4.02 along b, with a root mean square of 5.12. On their own k-mesh, these sums have 0.31 states per eV and atom at the Fermi level.", "The resistivity times λ is 12.7 × 10⁻¹⁶ Ω m² at 3° from c, 20.4 at 3° from the normal to the bc plane and 25.8 along b, with a harmonic mean of 18.0.", "The remaining notes are on the crystal's structure and ground state.", "Another structure of this formula, one from Alexandria in space group Cmmm, lies 29 meV per atom below the crystal."]}, "run_times": {"this_property": ["r²SCAN single point with band energies, 7 runs (12 atoms, 192 k-points): from 12 s (bands at 82 k-points) to 98 s (bands at 1,614 k-points) on 16 vCPUs, summing to 4.3 min.", "BoltzTraP2, band interpolation and Boltzmann transport, 4 runs (12 atoms): from 4 s (6 bands, 82 irreducible k-points) to 13 s (7 bands, 1,614 irreducible k-points) on 4 vCPUs (AMD EPYC), summing to 32 s.", "Together these used 71 vCPU-minutes."]}}